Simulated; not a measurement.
{"formula": "Ga2Te3", "space_group": "Cc", "property": "self-trapping of a carrier as a small polaron", "of": {"carrier": "electron"}, "method": {"name": "r²SCAN+rVV10 supercell at one k-point, searched from several distortions in PBEsol, with the carrier's self-interaction avoided by taking its energy from an orbital of the distorted, neutral cell and its forces from a run with a twentieth of it", "program": "VASP 6.6.1, with our DFT code for the permittivities", "known_error": "In 34 cases in oxides and halides, of which only three were free holes, it agreed with measurement on whether a carrier traps itself."}, "notes": ["A starting distortion around a single atom was calculated for Ga, and for no other element.", "Only a few of the crystal's bonds and sites were distorted, so a trap elsewhere isn't ruled out.", "The values leave out spin–orbit coupling.", "The remaining notes are on the crystal's structure and ground state.", "Without spin–orbit coupling, a narrow gap in r²SCAN+rVV10 of a compound of Sb, Te, Hg or Tl can be too wide as well as too narrow.", "With spin–orbit coupling a gap in r²SCAN+rVV10 is usually too narrow, so it needn't be nearer the real one than the gap without."], "values": {"trapping_energy_eV": 0.0}, "structure": {"cell": {"a": 7.231, "b": 12.634, "c": 7.21, "beta": 108.83}, "sites": [["Ga", "4a", 0, 0.0866, 0], ["Ga", "4a", 0.0283, 0.2497, 0.5032], ["Te", "4a", 0.1275, 0.4176, 0.3581], ["Te", "4a", 0.1384, 0.2637, 0.8915], ["Te", "4a", 0.1697, 0.0772, 0.3873]], "relaxed_in": "r²SCAN+rVV10", "starting_structure": "a calculated one from the Materials Project"}, "ground_state": {"method": "r²SCAN+rVV10", "program": "our DFT code", "energy_above_hull_meV_per_atom": 0, "magnetic_order": "none"}, "notes_on_the_results": {"notes": ["The supercell has 50 atoms, and its images lie 11.7 Å apart. In that cell, at one mean-value k-point, away from Γ, VASP relaxed three starting distortions with PBEsol, in which none bound the electron, and then the likeliest of them with r²SCAN+rVV10. In r²SCAN+rVV10, at that k-point, the undistorted cell's lowest empty orbital is 52% on Te and 48% on Ga, counting only what lies within spheres about the atoms, which would miss much of it if it is s-like.", "No self-trapped electron was found. From the likeliest starting structure it spread too far to count as localised in both functionals, even when the forces that it exerts on the atoms were artificially increased. So the trapping energy is given as 0. A large polaron, wider than the cell, isn't ruled out."]}, "run_times": {"this_property": ["Our DFT code, r²SCAN single point, 2 runs (10 atoms): 14 s (36 k-points) and 27 s (5×5×5 k-mesh) on 4 vCPUs (AMD EPYC).", "Our DFT code, r²SCAN single point with band energies (10 atoms, 36 k-points, bands at 79 k-points): 18 s on 16 vCPUs (AMD EPYC).", "Our DFT code, r²SCAN single point with band energies, 2 runs (10 atoms, 36 k-points): 24 s (bands at 30 k-points) and 26 s (bands at 46 k-points) on 4 vCPUs (AMD EPYC).", "Our DFT code, r²SCAN DFPT Γ-point phonons, permittivity and Born charges with their ground state (10 atoms, 80 k-points, 6×6×6 k-mesh for the density and further k-points of its own for the field's response): 3.9 min on 16 vCPUs (AMD EPYC)."]}}